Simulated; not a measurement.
{"material": "amorphous Hf₆₂Al₃₈ oxide", "nominal_atomic_percent": {"Al": 13.52, "Hf": 22.06, "O": 64.41}, "how_its_cells_were_made": "The learned potential PET-MAD-S 1.6 cooled 6 melts of about 103 atoms (starting temperature 3900 to 4400 K) at 87 to 97 K/ps, with its pressure corrected to DFT's, to 45% of their starting temperature, and then to 300 K in a few ps. VASP, in r²SCAN+rVV10 without spin, then relaxed each glass's atoms and volume at 0 K. Springs kept the hot anions from pairing. So fast a quench leaves more disorder than a real glass has, and the composition may really crystallise or unmix.", "cells": 6, "density": {"method": "The volume that VASP's r²SCAN+rVV10 gave after the learned potential's quench.", "known_error": "It was 4% from the measured density (root mean square) in 45 oxide glasses and dense films.", "g_per_cm3": 7.56}, "thermal_conductivity": {"method": "Calculated by the harmonic theory of Allen and Feldman, in r²SCAN+rVV10 without spin, by our plane-wave PAW DFT code. That relaxed each cell's atoms again at its volume, to 0.003 eV/Å, and found its force constants by perturbation theory, at 500 eV and Γ. They were interpolated to 4×4×4 wavevectors, with the long-ranged forces of the Born charges. A mode's diffusivity sums its couplings to the others by the heat flux, and we gave that sum's delta function a Gaussian's standard deviation of 1.2 to 1.3 meV, which is four spacings of the lower half of the modes. The modes have Bose–Einstein statistics, and the structure is frozen at every temperature. Anharmonicity, the long free paths of sound waves, any electrons' heat and a film's interfaces are left out.", "known_error": "It usually reads low, and it failed its check on films. For about 55 bulk oxide glasses at room temperature, it gave a median 0.8 of the measured value, and 0.65 to 1.1 for eight in ten. About a quarter of those were measured as diffusivities, which we multiplied by our own heat capacities. For 19 oxide and nitride films the median was 0.8 too, but that range was 0.5 to 1.6, and it predicted the changes between one laboratory's films no better than assuming none. In–Zn and In–Ga–Zn oxides read 0.45 to 0.75, and no oxide of Hf or Zr could be checked. Other temperatures are nearly unchecked, and the cold values can be much lower still, as Si₃N₄'s was at 100 K.", "numerical_tests": "In tests on three to fourteen oxide cells each, other k-points, a higher cutoff or HSE06 moved the value at 300 K by under 2%. Twice the atoms moved Al₂O₃'s by 2%, and SiO₂'s by −1 ± 8%. VASP's force constants, with our own sum, agreed within 3% in two cells.", "cautions": ["Some of these results are doubtful; see the notes after them."], "at_300_k_w_per_m_k": 0.875, "its_standard_error_over_the_cells": 0.02, "by_cell_at_300_k_w_per_m_k": {"1": 0.84, "2": 0.899, "3": 0.85, "4": 0.905, "5": 0.929, "6": 0.83}, "thermal_diffusivity_at_300_k_mm2_per_s": 0.344, "by_temperature_w_per_m_k": {"100 K": 0.385, "150 K": 0.557, "200 K": 0.694, "250 K": 0.799, "300 K": 0.875, "400 K": 0.975, "500 K": 1.03, "600 K": 1.07}, "notes_on_the_results": {"cautions": ["In cells 2 and 4, some interpolated modes away from Γ are imaginary, and are left out."]}}, "minimum_thermal_conductivity": {"method": "Cahill and Pohl's formula, for comparison, with the speeds of sound from Voigt's averages of VASP's r²SCAN+rVV10 elastic constants. For those a learned potential proposed how the ions follow a strain.", "known_error": "For about 75 oxides and nitrides, the value at 300 K was a median 1.0 times the measured one, and 0.7 to 1.6 for eight in ten. Such cells' Young's moduli average about a fifth under the measured ones, so the speeds are probably a tenth low.", "longitudinal_and_transverse_speeds_km_per_s": [5.24, 2.75], "at_300_k_w_per_m_k": 1.0, "at_high_temperature_w_per_m_k": 1.2}, "thermodynamics": {"method": "Our harmonic sums over the same r²SCAN+rVV10 modes of our DFT code, at constant volume.", "known_error": "They weren't checked against measurements. They leave out anharmonicity, expansion, the glass transition and the configurational entropy.", "heat_capacity_j_per_g_k": {"100 K": 0.128, "150 K": 0.198, "200 K": 0.256, "250 K": 0.302, "300 K": 0.336, "400 K": 0.382, "500 K": 0.408, "600 K": 0.425}, "vibrational_entropy_at_300_k_j_per_k_and_mole_of_atoms": 17.9, "zero_point_energy_mev_per_atom": 75.6}, "vibrations": {"method": "Our sums over the same harmonic r²SCAN+rVV10 modes and Allen–Feldman diffusivities of our DFT code, with the cells pooled. A participation ratio is 1 where all atoms share a mode's energy equally.", "known_error": "They weren't checked against measurements. In four cells of various glasses, VASP's wavenumbers agreed within about 5 cm⁻¹ (root mean square). So small a cell describes the lowest band poorly, and overstates a localised mode's participation ratio.", "columns": ["per cent of the modes", "their mean diffusivity in mm²/s", "per cent of the conductivity at 300 K", "their mean participation ratio at Γ", "per cent of the infrared intensity at Γ, by the Born charges of every cell"], "by_wavenumber_per_cm": {"0 to 100": [7.9, 0.565, 17.9, 0.19, 0.9], "100 to 200": [15.8, 0.345, 21.1, 0.26, 4.0], "200 to 300": [14.3, 0.318, 16.3, 0.39, 14.3], "300 to 400": [13.9, 0.329, 14.7, 0.39, 17.9], "400 to 500": [13.7, 0.327, 12.4, 0.36, 20.3], "500 to 600": [12.1, 0.297, 8.4, 0.33, 17.9], "600 to 700": [8.3, 0.287, 4.6, 0.29, 10.5], "700 to 800": [8.1, 0.262, 3.2, 0.24, 8.7], "800 to 900": [5.2, 0.194, 1.2, 0.14, 4.7], "900 to 1000": [0.7, 0.086, 0.1, 0.04, 0.8], "1000 to 1100": [0.1, 0.009, 0.0, 0.02, 0.1]}}, "dielectric_response": {"method": "Perturbation theory in r²SCAN+rVV10 by our DFT code, on a shifted 2×2×2 mesh, with the ions' part from the harmonic modes at Γ. One soft mode can dominate that part in a cell, so these are medians over every cell.", "known_error": "These weren't themselves checked against measurements. In 356 oxide cells both constants were a median 2% above those of a method in VASP, whose static constant erred by about 25% against measured oxides. That one was 1.6 to 1.8 times too high for five of nine films with much La or Zr, and only 0.4 to 0.6 of the four highest measured constants, those of Nb₂O₅, SrTa₂O₆, LaLuO₃ and a bismuth borate.", "electronic_dielectric_constant": 3.89, "static_dielectric_constant": 17.2, "mean_born_charges_e": {"Al": 2.96, "Hf": 4.86, "O": -2.29}}, "run_times": ["r²SCAN+rVV10 relaxation, perturbation theory with a field and Allen–Feldman sums in our DFT code, 6 runs (101 to 104 atoms): 683 to 1,157 s each on 16 vCPUs (AMD EPYC)."]}